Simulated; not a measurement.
{"formula": "Rb3Mn2Br4Cl3", "space_group": "Immm", "property": "orbital make-up of the electronic states", "method": {"name": "r²SCAN+U+rVV10 (U = 1.7 eV on Mn), with Löwdin's projections of the states", "program": "our DFT code", "known_error": "In our tests on eleven compounds of Cr to Ni, VASP's U, which acts on other orbitals than our DFT code's, gave the d states 1 to 9 points more of the valence edge, in one made the lowest empty state another band's, and moved the d states' centre up by up to 0.4 eV and the anion's p down by up to 0.6 in the five where those were compared, while another choice of orbitals often changes a share by 10 to 60% of itself."}, "notes": ["Our DFT code projects the states on free atoms' orbitals, made orthogonal by Löwdin's method, and our own script averages over energy, so counts and shares are approximate.", "A shell's centre is the mean energy of the middle 80% of its filled states, over all its element's atoms, and its marks are the means around their 10% and 90% points. Its count includes its share of the bonds, so a formally empty shell has one too.", "Energies are from the valence-band top, and states are counted down to −12 eV, or −17 for Rb 4p, Br 4p and Cl 3p. A shell may have gaps between its marks, so its centre is a mean and needn't be a level. Weight in a distant band can pull a mark far out, and the centre too.", "The U lowers the filled states of the shell that it acts on and raises the empty ones, so these figures depend on its size.", "The shares of the highest filled and the lowest empty state are means over any states that are degenerate with them. Those within 0.3 eV can differ, since a flatter band nearby can outweigh that state.", "The rest of the states lies in shells that aren't named, such as most elements' outer s, or in no orbital, as between the atoms. At the lowest empty state it is so large that the named shells are a poor description. Most metals' empty p shells aren't projected on, so their neighbours' counts and shares take in part of that weight.", "These states are calculated without spin–orbit coupling, which would split Br 4p and Rb 4p.", "The remaining notes are on the crystal's structure and ground state.", "In our tests on five chlorides and bromides, the gap in r²SCAN with a U was up to 1.5 eV too narrow.", "r²SCAN+U+rVV10 can choose the wrong magnetic order, or give one to a crystal that really has none."], "values": {"filled_shells": {"Rb 4p": {"electrons_per_atom": 6.0, "centre_eV": -9.26, "lower_mark_eV": -9.3, "upper_mark_eV": -9.2}, "Mn 3d": {"electrons_per_atom": 5.2, "centre_eV": -2.76, "lower_mark_eV": -3.9, "upper_mark_eV": -0.6}, "Br 4p": {"electrons_per_atom": 5.7, "centre_eV": -1.34, "lower_mark_eV": -3.2, "upper_mark_eV": -0.5}, "Cl 3p": {"electrons_per_atom": 5.7, "centre_eV": -2.0, "lower_mark_eV": -3.9, "upper_mark_eV": -0.7}}, "shares_within_0.3_eV_of_the_valence_band_top_percent": {"Br 4p": 48, "Mn 3d": 27, "Cl 3p": 23, "the rest": 3}, "shares_within_0.3_eV_of_the_conduction_band_bottom_percent": {"Mn 3d": 74, "Br 4p": 2, "Cl 3p": 1, "the rest": 22}, "shares_of_the_highest_filled_state_percent": {"Br 4p": 53, "Mn 3d": 25, "Cl 3p": 19, "the rest": 2}, "shares_of_the_lowest_empty_state_percent": {"Mn 3d": 4, "Br 4p": 3, "Cl 3p": 1, "the rest": 92}}, "structure": {"cell": {"a": 5.041, "b": 5.319, "c": 26.889}, "sites": [["Rb", "2a", 0, 0, 0], ["Rb", "4i", 0, 0, 0.1796], ["Mn", "4i", 0, 0, 0.4048], ["Br", "4i", 0, 0, 0.3058], ["Br", "4j", 0.5, 0, 0.0912], ["Cl", "2c", 0.5, 0.5, 0], ["Cl", "4j", 0.5, 0, 0.4069]], "relaxed_in": "r²SCAN+U+rVV10 (U = 1.7 eV on Mn)", "starting_structure": "a calculated one from the Alexandria database"}, "ground_state": {"method": "r²SCAN+U+rVV10", "program": "our DFT code", "energy_above_hull_meV_per_atom": 10, "magnetic_order": "antiferromagnetic"}, "notes_on_the_results": {"notes": ["The highest energy at which Rb 4p holds most of the states is −9.18 eV, and the next band begins 4.30 eV above that."]}, "run_times": {"this_property": ["Our DFT code, r²SCAN+U+rVV10 single point with density of states (24 atoms, 4×4×4 k-mesh, 8×8×8 k-mesh for the density of states, spin-polarised): 5.1 min on 16 vCPUs (Intel Xeon)."]}}